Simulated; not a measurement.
{"molecule": "ScPhCl2", "what": "How dichloro(phenyl)scandium ionises, takes up an electron and breaks into ions, in the gas", "formula": "C6H5Cl2Sc", "ligands": {"Ph": "phenyl"}, "about": "Each species is calculated as one molecule in vacuum, in its lowest form found. Molecules are chosen to fill series, and some have never been made.", "note": "ScPhCl2 has 1 further Sc–C contact at a bonding distance (2.47 Å) and 1 further Sc–H contact at a bonding distance (2.22 Å).", "series": ["The ions of MPhCl2, in the gas", "The ions of ScCl2X, in the gas", "Ions by the loss of Ph from MPhCl2, in the gas", "Ions by the loss of X from ScCl2X, in the gas", "Ions by the loss of Cl from MPhCl2, in the gas", "Ions by the loss of Cl from ScCl2X, in the gas"], "method": {"program": "PySCF 2.15.1, with density fitting. Our own code converges most of its orbitals, by direct minimisation, moves the atoms, and does some of its sums in a faster order.", "structures": "Relaxed in ωB97X-D3(BJ) and def2-TZVP (def2-SVP on C and H past 12 atoms), with core potentials beyond Kr, and with diffuse s and p functions for an anion. Differences of its forces gave the harmonic vibrations. Hirshfeld's charges and spins rest on spherical, spin-restricted Hartree–Fock atoms in their ground configurations, with fractional fillings.", "search": "A neutral's shapes, conformers and spins were searched with the learned potential OrbMol-v2, and then with DFT. Each ion was relaxed in its likely spins, first in def2-SVP, from the neutral's structure, from forms that the potential proposed and, with up to 8 atoms, from stretched and bent ones. It's the lowest form that any start reached, even if its bonds changed. Other isomers weren't searched for, and may lie lower.", "energies": "Differences of single points on those structures, with all electrons and scalar relativity (X2C), in x2c-TZVPPall with diffuse s, p and d functions (on H, x2c-TZVPall with a diffuse s). Each electronic state is the lowest found in ωB97X-D3(BJ), and the other methods start from it. Open shells are unrestricted, and so is a singlet where that was found to lower it. The main method is ωB97M-V, whose VV10 term is added after convergence, and B2GP-PLYP is a double hybrid. Each species has the spin that is lowest in ωB97M-V, unless all three other functionals put another lower. PBE0, and r²SCAN more so, tend to spread a hole or an extra electron too widely, which makes such ions too stable. An anion counts only if it holds its electron, in ωB97M-V and at its own structure, since the energy of one that doesn't depends on the basis.", "CCSD(T)": "On BHandHLYP's determinant of the same state, in x2c-QZVPPall with diffuse s to f functions (on H, x2c-TZVPPall with diffuse s and p). The empty orbitals are cut to the natural ones with fillings over about 10⁻⁴, and MP2 adds the rest. The valence is correlated, with the outer core of groups 1 to 12 and the filled d shell of groups 13 and 14. It isn't extrapolated to a complete basis.", "shared_terms": "Every method's value includes the same spin–orbit shift, from two-component X2C with Boettger's screening, in a split-valence basis, with 30% exact and 70% non-collinear Slater exchange, whose spin part is scaled where a transition metal's spin would otherwise change. In tests that scaling itself lowered a state by up to 0.14 eV (2% of an ionisation energy), and which states had it isn't recorded. The shift can also miss much of a degenerate level's lowering, which matters most in small radicals of heavy metals. Adiabatic values and thresholds are for 0 K, with the same unscaled zero-point energies. Vertical ones have none. An affinity is positive where the anion lies below the neutral.", "neutrals_whose_search_was_refined_in_PBE0-D3(BJ)_in_dft": ["ScPhCl2", "ScCl2", "Ph"]}, "checks_against_measurements": ["On 24 measured vertical ionisation energies of transition metals' compounds (d⁰ and d¹⁰ halides and oxides, metallocenes and two carbonyls), ωB97M-V is off by a mean of 0.22 eV (2.3%), which passes the limit of 5% that was set beforehand, as do its trends. It had no case like this one, so this counts as unchecked.", "On 23 measured adiabatic ionisation energies of transition metals' compounds (small oxides, carbonyls, Cp compounds and three monofluorides), ωB97M-V is off by a mean of 0.22 eV (2.9%), which passes the limit of 5% that was set beforehand, as do its trends. It had no case like this one, so this counts as unchecked.", "On 36 measured adiabatic electron affinities of transition metals' compounds (mostly oxides and carbonyls, with only two halides), ωB97M-V is off by a mean of 0.20 eV (9.8%), which passes the limit of 12% that was set beforehand, as do its trends. It had no case like this one, so this counts as unchecked.", "On 14 measured vertical detachment energies (two thirds of them of metal halides' closed-shell anions), ωB97M-V is off by a mean of 0.13 eV (2.7%), but that is too few to judge. It gave no value for 1 more. Its mean signed error is -2.0%, and its largest is 0.22 eV. Its differences between related molecules are 17% off, and 5 of the 5 that are clearly not zero have the right sign. The other methods' mean errors are PBE0-D3(BJ) 11.1% on 14, r²SCAN-D4 15.0% on 14, B2GP-PLYP-D3(BJ) 5.4% on 14, CCSD(T) 1.2% on 14.", "On 16 measured thresholds of dissociative ionisation (of halomethanes, three hydrides and three carbonyls), ωB97M-V is off by a mean of 0.25 eV (2.1%), which passes the limit of 3% that was set beforehand, as do its trends. It had no case like this one, so this counts as unchecked.", "Vertical affinities and the other thresholds have no check of their own."], "check_of_the_search": "120 of these molecules, of up to 25 atoms, were drawn at random and calculated again from other starts, with twice the search. Of 63 main-group ones, 59 kept their ionisation energies and adiabatic affinity within 0.05 eV (about 0.5% of an ionisation energy), and in 1 a value changed by over 0.2 eV or only one search found the ion. Of 57 with a transition metal, 54 kept their ionisation energies and adiabatic affinity within 0.05 eV (about 0.5% of an ionisation energy), and in none a value changed by over 0.2 eV or only one search found the ion.", "check_in_a_second_code": "Psi4 1.11 repeated ωB97M-V's single points for 56 small molecules drawn at random, from its own first guess and with no search for the electronic state. Of 99 adiabatic ionisation energies and affinities, 88 agree within 0.02 eV (about 0.2% of an ionisation energy, or 1% of an affinity), and 9 differ by over 0.1 eV. In 8 of those Psi4's total energies are the higher, as they would be if it stopped in a higher state. The median difference is 0.3 meV. ", "doubts": ["Some of these results are doubtful; see the notes after them."], "ionisation": {"vertical_ionisation_energy": {"eV": {"ωB97M-V": 9.56, "PBE0-D3(BJ)": 9.42, "r²SCAN-D4": 9.21, "B2GP-PLYP-D3(BJ)": 9.64, "CCSD(T)": 9.71}, "agreement": "They agree on its sign, and span 0.50 eV (5% of ωB97M-V's).", "of_which_eV": {"spin–orbit": 0.0}}, "adiabatic_ionisation_energy": {"the_ion_is": "rearranged", "eV": {"ωB97M-V": 8.07, "PBE0-D3(BJ)": 7.97, "r²SCAN-D4": 7.87, "B2GP-PLYP-D3(BJ)": 8.03, "CCSD(T)": 8.09}, "agreement": "They agree on its sign, and span 0.22 eV (3% of ωB97M-V's).", "of_which_eV": {"zero-point": 0.01, "spin–orbit": 0.0}}, "the_ion's_relaxation_from_the_neutral's_structure_in_ωB97M-V_eV": -1.5, "the_orbital_that_is_emptied_in_ωB97M-V": {"percent_on": {"C 2p": 96}, "rms_radius_Å": 1.9, "without_that_electron_it_is_a": "doublet"}, "notes": ["ScPhCl2⁺ has 1 stretched or broken Sc–H bond (3.34 Å) and 3 new Sc–C contacts at a bonding distance (2.62, 2.64 Å).", "A spectrum is unlikely to show the adiabatic value, since that form is so unlike the neutral, and a barrier may lie between them."]}, "attachment": {"vertical_electron_affinity": {"eV": {"ωB97M-V": 0.97, "PBE0-D3(BJ)": 1.01, "r²SCAN-D4": 1.01, "B2GP-PLYP-D3(BJ)": 0.89, "CCSD(T)": 0.91}, "agreement": "They agree on its sign, and span 0.12 eV (12% of ωB97M-V's).", "of_which_eV": {"spin–orbit": 0.0}}, "adiabatic_electron_affinity": {"the_ion_is": "rearranged", "eV": {"ωB97M-V": 1.55, "PBE0-D3(BJ)": 1.5, "r²SCAN-D4": 1.44, "B2GP-PLYP-D3(BJ)": 1.42, "CCSD(T)": 1.38}, "agreement": "They agree on its sign, and span 0.17 eV (11% of ωB97M-V's).", "of_which_eV": {"zero-point": 0.03, "spin–orbit": 0.0}}, "anion's_vertical_detachment_energy": {"the_ion_is": "rearranged", "eV": {"ωB97M-V": 1.81, "PBE0-D3(BJ)": 1.77, "r²SCAN-D4": 1.73, "B2GP-PLYP-D3(BJ)": 1.68, "CCSD(T)": 1.68}, "agreement": "They agree on its sign, and span 0.13 eV (7% of ωB97M-V's).", "of_which_eV": {"spin–orbit": 0.0}}, "the_ion's_relaxation_from_the_neutral's_structure_in_ωB97M-V_eV": -0.54, "the_extra_electron's_orbital_in_the_relaxed_anion_in_ωB97M-V": {"percent_on": {"Sc 3d": 60, "Sc 4s": 24, "beyond the free atoms' filled and partly filled shells": 16}, "rms_radius_Å": 1.6, "without_that_electron_it_is_a": "singlet"}, "notes": ["ScPhCl2⁻ has 1 stretched or broken Sc–H bond (3.33 Å).", "A spectrum is unlikely to show the adiabatic value, since that form is so unlike the neutral, and a barrier may lie between them."]}, "breaking": {"a_threshold_is": "The least energy that an electron has to bring, for two parts at rest in their lowest forms. An ion can appear later than that, since no barrier or rate of breaking is calculated, and attachment happens only at the molecule's resonances, which aren't calculated either. A negative threshold means that the step gives out energy. To break a bond into neutrals or an ion pair, an electron usually has to excite the molecule first, which can take several eV more than the energy given. Only the breaks that are listed were calculated, and another, such as one within a ligand or the loss of H2 or HX, may need less.", "breaks": [{"parts": [{"species": "ScCl2", "name": "scandium dichloride", "spins": {"ScCl2": "doublet", "ScCl2⁺": "singlet", "ScCl2⁻": "singlet"}, "in_ωB97M-V_eV": {"adiabatic ionisation energy": 7.17, "adiabatic electron affinity": 1.57}}, {"species": "Ph", "name": "phenyl radical", "spins": {"Ph": "doublet", "Ph⁺": "singlet", "Ph⁻": "singlet"}, "in_ωB97M-V_eV": {"adiabatic ionisation energy": 8.08, "adiabatic electron affinity": 1.12}}], "thresholds": [{"bond dissociation energy at 0 K": "ScPhCl2 → ScCl2 + Ph", "eV": {"ωB97M-V": 3.43, "PBE0-D3(BJ)": 3.45, "r²SCAN-D4": 3.38, "B2GP-PLYP-D3(BJ)": 3.69, "CCSD(T)": 3.89}, "agreement": "They agree on its sign, and span 0.51 eV (15% of ωB97M-V's).", "of_which_eV": {"zero-point": -0.07, "spin–orbit": 0.0}}, {"dissociative ionisation": "e⁻ + ScPhCl2 → ScCl2⁺ + Ph + 2 e⁻", "eV": {"ωB97M-V": 10.6, "PBE0-D3(BJ)": 10.46, "r²SCAN-D4": 10.32, "B2GP-PLYP-D3(BJ)": 10.71, "CCSD(T)": 10.81}, "agreement": "They agree on its sign, and span 0.49 eV (5% of ωB97M-V's).", "of_which_eV": {"zero-point": -0.05, "spin–orbit": 0.0}, "dissociation_energy_of_ScPhCl2⁺_into_these_in_ωB97M-V_eV": 2.53}, {"dissociative ionisation": "e⁻ + ScPhCl2 → ScCl2 + Ph⁺ + 2 e⁻", "eV": {"ωB97M-V": 11.51, "PBE0-D3(BJ)": 11.7, "r²SCAN-D4": 11.62, "B2GP-PLYP-D3(BJ)": 11.86, "CCSD(T)": 12.13}, "agreement": "They agree on its sign, and span 0.62 eV (5% of ωB97M-V's).", "of_which_eV": {"zero-point": -0.13, "spin–orbit": 0.0}, "dissociation_energy_of_ScPhCl2⁺_into_these_in_ωB97M-V_eV": 3.44}, {"dissociative attachment": "e⁻ + ScPhCl2 → ScCl2⁻ + Ph", "eV": {"ωB97M-V": 1.86, "PBE0-D3(BJ)": 1.95, "r²SCAN-D4": 1.94, "B2GP-PLYP-D3(BJ)": 2.07, "CCSD(T)": 2.13}, "agreement": "They agree on its sign, and span 0.27 eV (15% of ωB97M-V's).", "of_which_eV": {"zero-point": -0.08, "spin–orbit": 0.0}, "dissociation_energy_of_ScPhCl2⁻_into_these_in_ωB97M-V_eV": 3.4}, {"dissociative attachment": "e⁻ + ScPhCl2 → ScCl2 + Ph⁻", "eV": {"ωB97M-V": 2.3, "PBE0-D3(BJ)": 2.53, "r²SCAN-D4": 2.53, "B2GP-PLYP-D3(BJ)": 2.63, "CCSD(T)": 2.78}, "agreement": "They agree on its sign, and span 0.48 eV (21% of ωB97M-V's).", "of_which_eV": {"zero-point": -0.14, "spin–orbit": 0.0}, "dissociation_energy_of_ScPhCl2⁻_into_these_in_ωB97M-V_eV": 3.85}, {"ion pair": "e⁻ + ScPhCl2 → ScCl2⁺ + Ph⁻ + e⁻", "eV": {"ωB97M-V": 9.47, "PBE0-D3(BJ)": 9.55, "r²SCAN-D4": 9.47, "B2GP-PLYP-D3(BJ)": 9.65, "CCSD(T)": 9.7}, "agreement": "They agree on its sign, and span 0.23 eV (2% of ωB97M-V's).", "of_which_eV": {"zero-point": -0.12, "spin–orbit": 0.0}}]}, {"parts": [{"species": "ScPhCl", "name": "chloro(phenyl)scandium", "spins": {"ScPhCl": "doublet", "ScPhCl⁺": "singlet", "ScPhCl⁻": "singlet"}, "in_ωB97M-V_eV": {"adiabatic ionisation energy": 6.15, "adiabatic electron affinity, to ScPhCl⁻ (rearranged)": 1.06}, "notes": ["ScPhCl has 1 further Sc–C contact at a bonding distance (2.53 Å) and 1 further Sc–H contact at a bonding distance (2.28 Å).", "ScPhCl⁻ has 1 stretched or broken Sc–H bond (3.29 Å)."]}, {"species": "Cl", "name": "chlorine atom", "spins": {"Cl": "doublet", "Cl⁺": "triplet", "Cl⁻": "singlet"}, "in_ωB97M-V_eV": {"adiabatic ionisation energy": 12.99, "adiabatic electron affinity": 3.59}}], "thresholds": [{"bond dissociation energy at 0 K": "ScPhCl2 → ScPhCl + Cl", "eV": {"ωB97M-V": 5.23, "PBE0-D3(BJ)": 5.22, "r²SCAN-D4": 5.33, "B2GP-PLYP-D3(BJ)": 5.31, "CCSD(T)": 5.37}, "agreement": "They agree on its sign, and span 0.15 eV (3% of ωB97M-V's).", "of_which_eV": {"zero-point": -0.05, "spin–orbit": -0.04}}, {"dissociative ionisation": "e⁻ + ScPhCl2 → ScPhCl⁺ + Cl + 2 e⁻", "eV": {"ωB97M-V": 11.38, "PBE0-D3(BJ)": 11.29, "r²SCAN-D4": 11.32, "B2GP-PLYP-D3(BJ)": 11.41, "CCSD(T)": 11.48}, "agreement": "They agree on its sign, and span 0.19 eV (2% of ωB97M-V's).", "of_which_eV": {"zero-point": -0.03, "spin–orbit": -0.04}, "dissociation_energy_of_ScPhCl2⁺_into_these_in_ωB97M-V_eV": 3.32}, {"dissociative ionisation": "e⁻ + ScPhCl2 → ScPhCl + Cl⁺ + 2 e⁻", "eV": {"ωB97M-V": 18.22, "PBE0-D3(BJ)": 18.19, "r²SCAN-D4": 18.36, "B2GP-PLYP-D3(BJ)": 18.2, "CCSD(T)": 18.27}, "agreement": "They agree on its sign, and span 0.17 eV (1% of ωB97M-V's).", "of_which_eV": {"zero-point": -0.05, "spin–orbit": -0.01}, "dissociation_energy_of_ScPhCl2⁺_into_these_in_ωB97M-V_eV": 10.15}, {"dissociative attachment": "e⁻ + ScPhCl2 → ScPhCl⁻ (rearranged) + Cl", "eV": {"ωB97M-V": 4.18, "PBE0-D3(BJ)": 4.17, "r²SCAN-D4": 4.3, "B2GP-PLYP-D3(BJ)": 4.36, "CCSD(T)": 4.2}, "agreement": "They agree on its sign, and span 0.19 eV (5% of ωB97M-V's).", "of_which_eV": {"zero-point": -0.06, "spin–orbit": -0.04}, "dissociation_energy_of_ScPhCl2⁻_into_these_in_ωB97M-V_eV": 5.72}, {"dissociative attachment": "e⁻ + ScPhCl2 → ScPhCl + Cl⁻", "eV": {"ωB97M-V": 1.65, "PBE0-D3(BJ)": 1.7, "r²SCAN-D4": 1.76, "B2GP-PLYP-D3(BJ)": 1.8, "CCSD(T)": 1.85}, "agreement": "They agree on its sign, and span 0.20 eV (12% of ωB97M-V's).", "of_which_eV": {"zero-point": -0.05, "spin–orbit": 0.0}, "dissociation_energy_of_ScPhCl2⁻_into_these_in_ωB97M-V_eV": 3.19}, {"ion pair": "e⁻ + ScPhCl2 → ScPhCl⁺ + Cl⁻ + e⁻", "eV": {"ωB97M-V": 7.8, "PBE0-D3(BJ)": 7.77, "r²SCAN-D4": 7.75, "B2GP-PLYP-D3(BJ)": 7.9, "CCSD(T)": 7.96}, "agreement": "They agree on its sign, and span 0.21 eV (3% of ωB97M-V's).", "of_which_eV": {"zero-point": -0.03, "spin–orbit": 0.0}}]}], "notes": ["In ωB97M-V the lowest dissociative ionisation here is e⁻ + ScPhCl2 → ScCl2⁺ + Ph + 2 e⁻, at 10.60 eV. It's the lowest in the other methods too.", "In ωB97M-V the lowest dissociative attachment here is e⁻ + ScPhCl2 → ScPhCl + Cl⁻, at 1.65 eV. It's the lowest in the other methods too."]}, "structures": [{"species": "ScPhCl2", "spin": "singlet", "in_ωB97X-D3(BJ)": {"parts": [{"part": "Sc", "count": 1, "Hirshfeld_charge_e": 0.62}, {"part": "Ph", "count": 1, "distances_Å": {"Sc–C": 2.094}, "Hirshfeld_charge_e": -0.08}, {"part": "Cl", "count": 2, "distances_Å": {"Sc–Cl": 2.294}, "Hirshfeld_charge_e": -0.27}], "angles_degrees": {"C–Sc–Cl": [118], "Cl–Sc–Cl": [124]}, "zero_point_energy_eV": 2.523, "atoms_Å": "Sc 0.000 0.000 0.000; C 0.417 -0.786 -2.308; C 0.681 -1.212 -3.618; C 0.559 -2.567 -3.903; C 0.182 -3.469 -2.894; C -0.076 -3.021 -1.602; C 0.038 -1.657 -1.280; H 0.527 0.315 -2.139; H 0.973 -0.500 -4.395; H 0.757 -2.931 -4.914; H 0.091 -4.533 -3.131; H -0.368 -3.743 -0.833; Cl 1.871 0.408 1.265; Cl -1.974 1.151 0.214"}}, {"species": "ScPhCl2⁺", "spin": "doublet", "⟨S²⟩_in_ωB97M-V": 0.76, "starts_relaxed": {"by the learned potential": 22, "by DFT": 2}, "in_ωB97X-D3(BJ)": {"parts": [{"part": "Sc", "count": 1, "Hirshfeld_charge_e": 0.62, "Hirshfeld_spin": 0.02}, {"part": "Ph", "count": 1, "distances_Å": {"Sc–C": 2.583}, "Hirshfeld_charge_e": 0.72, "Hirshfeld_spin": 0.98}, {"part": "Cl", "count": 2, "distances_Å": {"Sc–Cl": 2.232}, "Hirshfeld_charge_e": -0.17, "Hirshfeld_spin": 0.0}], "angles_degrees": {"C–Sc–Cl": [117, 118], "Cl–Sc–Cl": [119]}, "zero_point_energy_eV": 2.53, "atoms_Å": "Sc 0.000 0.000 0.000; C -1.776 0.205 -1.943; C -0.516 0.206 -2.580; C 0.345 -0.900 -2.438; C -0.040 -2.028 -1.688; C -1.295 -2.050 -1.042; C -2.089 -0.925 -1.203; H -2.447 1.067 -2.012; H -0.199 1.082 -3.154; H 1.330 -0.880 -2.915; H 0.644 -2.874 -1.575; H -1.600 -2.902 -0.425; Cl 0.965 -1.290 1.545; Cl 0.190 2.218 0.162"}}, {"species": "ScPhCl2⁻", "spin": "doublet", "⟨S²⟩_in_ωB97M-V": 0.75, "starts_relaxed": {"by the learned potential": 22, "by DFT": 2}, "in_ωB97X-D3(BJ)": {"parts": [{"part": "Sc", "count": 1, "Hirshfeld_charge_e": 0.26, "Hirshfeld_spin": 0.93}, {"part": "Ph", "count": 1, "distances_Å": {"Sc–C": 2.272}, "Hirshfeld_charge_e": -0.46, "Hirshfeld_spin": 0.03}, {"part": "Cl", "count": 2, "distances_Å": {"Sc–Cl": 2.407}, "Hirshfeld_charge_e": -0.4, "Hirshfeld_spin": 0.02}], "angles_degrees": {"C–Sc–Cl": [115, 116], "Cl–Sc–Cl": [128]}, "zero_point_energy_eV": 2.49, "atoms_Å": "Sc 0.000 0.000 0.000; C 0.207 -0.551 -3.211; C 0.395 -1.267 -4.401; C 0.692 -2.632 -4.355; C 0.795 -3.265 -3.112; C 0.602 -2.530 -1.935; C 0.302 -1.150 -1.936; H -0.024 0.520 -3.287; H 0.311 -0.759 -5.369; H 0.841 -3.200 -5.280; H 1.026 -4.336 -3.062; H 0.690 -3.061 -0.977; Cl 0.210 -1.306 2.011; Cl -0.484 2.349 -0.216"}}], "notes_on_the_results": {"doubts": ["ωB97M-V is 0.62 eV from CCSD(T) for e⁻ + ScPhCl2 → ScCl2 + Ph⁺ + 2 e⁻ (and over 0.35 eV for 2 more thresholds), so the main value is unsure.", "In the reference determinant of CCSD(T), ScCl2⁻ is a mixture of spins (⟨S²⟩ is 0.34, against 0.00 for a pure singlet), which makes CCSD(T) less sure.", "In ωB97M-V, ScPhCl⁻ is a mixture of spins (⟨S²⟩ is 0.22, against 0.00 for a pure singlet), and no energy is corrected for that.", "In PBE0-D3(BJ) and r²SCAN-D4, ScPhCl2⁺ at the neutral's structure slid away from the electronic state that it started in."]}, "run_times": ["ωB97X-D3(BJ) relaxations of a neutral species, with its vibrations, and its single points in four functionals and with spin–orbit coupling, and its ions at that structure, its Hartree–Fock orbitals and its dipole in small fields, in PySCF, 2 runs (13 to 14 atoms): 881 to 2,157 s each on 8 vCPUs (AMD EPYC).", "CCSD(T) in a quadruple-zeta basis, in PySCF, 11 runs (13 to 14 atoms): 429 to 18,956 s each on 32 vCPUs (AMD EPYC, Intel Xeon).", "CCSD(T) in a quadruple-zeta basis, in PySCF, with no result as it passed its time limit: 21,604 s on 32 vCPUs (AMD EPYC).", "CCSD(T) in a quadruple-zeta basis, in PySCF (14 atoms): 11,892 s on 60 vCPUs (Intel Xeon).", "search over the ions' shapes, conformers and spins, with the learned potential OrbMol-v2, 4 runs (3 to 14 atoms): 20 to 82 s each on 4 vCPUs (AMD EPYC).", "ωB97X-D3(BJ) relaxations of a cation, with its vibrations, and its single points in four functionals and with spin–orbit coupling, in PySCF, 2 runs (13 to 14 atoms): 760 to 1,595 s each on 8 vCPUs (AMD EPYC, Intel Xeon).", "ωB97X-D3(BJ) relaxations of an anion, with its vibrations, and its single points in four functionals and with spin–orbit coupling, in PySCF, 2 runs (13 to 14 atoms): 1,130 to 1,453 s each on 8 vCPUs (AMD EPYC).", "ωB97X-D3(BJ) relaxations of a neutral species, with its vibrations, and its single points in four functionals and with spin–orbit coupling, and its ions at that structure, its Hartree–Fock orbitals and its dipole in small fields, in PySCF, 3 runs (1 to 11 atoms): 20 to 1,164 s each on 4 vCPUs (AMD EPYC).", "CCSD(T) in a quadruple-zeta basis, in PySCF, 9 runs (3 to 11 atoms): 49 to 572 s each on 8 vCPUs (AMD EPYC).", "ωB97X-D3(BJ) relaxations of a cation, with its vibrations, and its single points in four functionals and with spin–orbit coupling, in PySCF, 3 runs (1 to 11 atoms): 14 to 620 s each on 4 vCPUs (AMD EPYC).", "ωB97X-D3(BJ) relaxations of an anion, with its vibrations, and its single points in four functionals and with spin–orbit coupling, in PySCF, 3 runs (1 to 11 atoms): 13 to 691 s each on 4 vCPUs (AMD EPYC, Intel Xeon).", "search over shapes, conformers and spins, with the learned potential OrbMol-v2 (13 atoms): 28 s on 4 vCPUs (AMD EPYC).", "CCSD(T) in a quadruple-zeta basis, in PySCF, 3 runs (1 atoms): 6 to 10 s each on 4 vCPUs (AMD EPYC)."]}